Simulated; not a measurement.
{"formula": "CsBaAs", "space_group": "Pnma", "property": "effective masses", "method": {"name": "r²SCAN+rVV10 without spin–orbit coupling or phonons, as the bare bands' conductivity masses, averaged over each edge's carriers at 300 K", "program": "The DFT code and BoltzTraP2 26.3.1", "known_error": "In our tests against HSE06 with spin–orbit coupling, r²SCAN's mean masses were 8% off for the electrons of 12 semiconductors and 13% off for the holes of nine, which were mostly too light."}, "notes": ["A carrier's mass is the harmonic mean over directions.", "The distance to the next band is the least at one k-point, among the states within 0.1 eV of the edge.", "The remaining notes are on the crystal's structure and ground state.", "The gap in r²SCAN+rVV10 is typically 20 to 30% too narrow, by our tests."], "structure": {"cell": {"a": 9.326, "b": 5.536, "c": 9.364}, "sites": [["Cs", "4c", 0.0109, 0.25, 0.1673], ["Ba", "4c", 0.1533, 0.25, 0.585], ["As", "4c", 0.303, 0.25, 0.8993]], "relaxed_in": "r²SCAN+rVV10", "starting_structure": "a calculated one from the Open Quantum Materials Database"}, "values": {"electron_mass_mₑ": 0.54, "electron_masses_by_direction_mₑ": {"along c": 0.44, "along a": 0.57, "along b": 0.66}, "electron_density_of_states_mass_mₑ": 0.65, "effective_density_of_conduction_states_at_300_K_per_cm3": 1.3e+19, "conduction_bottom_at": "Γ", "distance_to_the_next_conduction_band_eV": 0.04, "hole_mass_mₑ": 1.3, "hole_masses_by_direction_mₑ": {"along b": 0.92, "along a": 1.6, "along c": 1.7}, "hole_density_of_states_mass_mₑ": 1.5, "effective_density_of_valence_states_at_300_K_per_cm3": 4.8e+19, "valence_top_at": "Γ", "distance_to_the_next_valence_band_eV": 0.0}, "ground_state": {"method": "r²SCAN+rVV10", "program": "dft", "energy_above_hull_meV_per_atom": 0, "magnetic_order": "none"}, "run_times": {"this_property": ["r²SCAN+rVV10 single point with band energies, 6 runs (12 atoms, 24 k-points): from 9 s (bands at 35 k-points) to 29 s (bands at 320 k-points) on 16 vCPUs (AMD EPYC), summing to 1.9 min.", "r²SCAN+rVV10 single point with band energies (12 atoms, 24 k-points, bands at 1 k-point): 7 s on 4 vCPUs (AMD EPYC).", "BoltzTraP2, band interpolation and Boltzmann transport (12 atoms, 11 bands, 491 irreducible k-points): 12 s on 4 vCPUs (Intel Xeon).", "Together these used 31 vCPU-minutes."]}}